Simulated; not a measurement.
{"subject": "Diffusion of one Ta adatom at an A step (with a square microfacet) of Pd(111)", "series": ["Adatoms at an A step (with a square microfacet) of Pd(111), in which the adatom changes", "Ta adatoms at an A step (with a square microfacet) of metals' close-packed faces, in which the substrate's metal changes"], "substrate": "The cell has Pd₈₀ and one adatom, in 10.96 × 11.30 Å at 90°, and is 24.4 Å high. It was cut from the fcc crystal (a = 3.875 Å in PBEsol), with close-packed rows along x, and its lowest 40 atoms are held. The slab is the vicinal (3 2 2) face, whose straight steps have no kinks and lie only four or five rows apart. The clean slab was relaxed in each semilocal method, also from one random shake, which found nothing lower by over 0.02 eV. No other reconstruction was tried, whatever the real face does.", "method": {"PBEsol": "Plane-wave PAW in the DFT code, with a cutoff of 420 eV (the middle of a smooth one), 3 × 3 k-points centred on Γ, Gaussian smearing of 0.15 eV extrapolated to zero, and a dipole correction. Sites and saddles were run without spin, unless a test of each found a lower magnetic state. Each site and saddle is converged to 0.03 eV/Å on DFT's own forces, and each saddle's DFT curvature along its path is negative or nearly zero, unless a doubt says otherwise. Forces had an SCF tolerance of 1e-6 eV an atom, which is looser than the default. Each energy had the default, and the program's search for lower electronic states. In a magnetic slab that search keeps the order of the slab's moments.", "r²SCAN+rVV10": "Converged in the same way at its own lattice constant (+0.4%), with a cutoff of 450 eV. Its points began at PBEsol's, and it had no search of its own for other sites or paths.", "RPBE": "Converged in the same way at its own lattice constant (+2.7%), with a cutoff of 420 eV. Its points began at PBEsol's, and it had no search of its own for other sites or paths.", "search": "The learned potential PET-MAD-S v1.6.0, corrected to this case's 45 PBEsol points, proposed the structures. From 19 unlike places it found 6 sites and traced 7 paths between sites, and 1 exchange with one surface atom, of which DFT followed the lowest if it came within about 0.6 eV of the hops. Every energy here is DFT's, but which sites a saddle joins, and the stability of each point in other directions, rest on that corrected potential.", "left_out": "The energies have no zero-point or thermal part, and no spin–orbit coupling. The cell is neutral, and the surface has no defects but those named."}, "known_errors": ["Against 5 measured barriers along steps, r²SCAN+rVV10's median error is 35% (0.27 eV), and against 10 measured Ehrlich–Schwoebel barriers it is 0.15 eV (120% of their mean size), with 0.68 eV the worst. PBEsol's are 39% and 136%, and RPBE's 30% and 98%. Always guessing the median measured value would err by 18% and 0.05 eV (44%), so both miss our marks. It was noticed afterwards that one measured descent probably counts from a trap at the step's brink. Counted so, r²SCAN+rVV10's median error falls to 0.10 eV (85%), which still misses. Real steps have kinks, at which descent can be easier. On flat faces, mostly of metals, r²SCAN+rVV10's barriers have a median error of 26% against 87 measurements, which misses our mark of 20%.", "Against 26 measured adsorption energies of metal atoms, nearly all on metals, r²SCAN+rVV10's median error is 26% (0.53 eV; always guessing the measured median gives 15%), and it binds too strongly in 21. That misses our mark of 10%.", "A harder search from other starts, begun on another potential, was made for 7 random cases of this sort (1 slower one had not ended, and may do worse). It changed none of 27 barriers by over 0.03 eV, and 1 more had a value in only one of the searches. Rearranged structures are only met by chance, and it met one over 0.1 eV below the usual search's lowest in none of those cases.", "In 4 random cases at steps, one more layer with a finer k-mesh and more vacuum changed barriers by a mean of 0.02 eV (4% of their mean size) and at most 0.05 eV, and adsorption energies by a mean of 0.01 eV (1% or less of their mean size) and at most 0.01 eV. It changed one case's Ehrlich–Schwoebel barriers by more, from +0.09 to -0.06 eV by a hop, and from -0.07 to -0.16 by exchange. Wider terraces weren't tried. "], "meanings": "An adsorption energy is from the clean slab and the free atom, and is negative where the atom binds. The terrace's hop runs along the step, between the first and second rows behind the edge's own. A barrier for descending counts from the lowest site at the brink, or from the terrace's if the brink has none. An Ehrlich–Schwoebel barrier is the descent's saddle less that of the terrace's hop. In an exchange the adatom takes the place of an atom of the edge, and pushes it out to the step's foot. Exchange on the terrace and along the foot isn't covered, though on some (100) faces it is the terrace's easier move.", "doubts": ["Some of these results are doubtful; see the notes after them."], "energies_eV": {"barrier for hopping on the terrace": {"PBEsol": 0.121}, "barrier for hopping along the step's foot": {"PBEsol": 0.87, "r²SCAN+rVV10": 0.866, "RPBE": 0.829}, "barrier for descending by a hop": {"PBEsol": 1.747, "r²SCAN+rVV10": 1.832, "RPBE": 1.751}, "Ehrlich–Schwoebel barrier, by a hop": {"PBEsol": 1.626, "r²SCAN+rVV10": 1.685, "RPBE": 1.584}, "barrier for descending by exchange": {"PBEsol": 0.29, "r²SCAN+rVV10": 0.352, "RPBE": 0.319}, "Ehrlich–Schwoebel barrier, by exchange": {"PBEsol": 0.169, "r²SCAN+rVV10": 0.205, "RPBE": 0.152}, "energy at the step's foot, from the terrace": {"PBEsol": -1.662, "r²SCAN+rVV10": -1.658, "RPBE": -1.446}, "adsorption energy at the step's foot": {"PBEsol": -9.82, "r²SCAN+rVV10": -9.028, "RPBE": -8.14}, "adsorption energy in the rearranged structure": {"PBEsol": -10.853}}, "agreement_between_methods": ["The barrier for hopping along the step's foot spans 0.041 eV among these 3 methods, or 5% of their mean size.", "The adsorption energy at the step's foot spans 1.680 eV among these 3 methods, or 19% of their mean size.", "Of descent by a hop and descent by exchange, descent by exchange is lower in PBEsol, r²SCAN+rVV10 and RPBE.", "They agree on the sign of each energy that more than one of them gives."], "rates_per_second": {"about": "At 25, 100, 250 and 400 °C, for crossing one copy of that saddle from the site that its barrier counts from, by transition-state theory with no tunnelling or recrossing. Every method takes PBEsol's prefactors, which treat the adatom alone, on a held slab, as a quantum harmonic oscillator. The prefactors haven't been checked against measurements, and an error of 0.1 eV in a barrier changes a rate 49-fold at 25 °C and 5.6-fold at 400 °C.", "hopping on the terrace": {"prefactor": "3.2e12, 3.2e12, 3.2e12, 3.2e12 (assumed to be that for hopping along the step's foot, so these rates may be tenfold off or more)", "note": "The barrier is under 3 kT from 250 °C in PBEsol, and from 400 °C in r²SCAN+rVV10 and RPBE. The motion is then no longer by separate hops, and the rate is only a scale.", "PBEsol": "2.9e10, 7.4e10, 2.2e11, 3.9e11", "r²SCAN+rVV10": "1.0e10, 3.3e10, 1.2e11, 2.5e11", "RPBE": "4.8e9, 1.8e10, 7.8e10, 1.8e11", "fastest_over_slowest": "6, 4.2, 2.8, 2.2"}, "hopping along the step's foot": {"prefactor": "3.2e12, 3.2e12, 3.2e12, 3.2e12 (from vibrations of 3.5, 3.6 and 4.5 THz at the site, and 3.6 and 5.0 THz across the saddle)", "PBEsol": "6.3e-3, 5.7e0, 1.3e4, 9.7e5", "r²SCAN+rVV10": "7.4e-3, 6.4e0, 1.4e4, 1.0e6", "RPBE": "3.1e-2, 2.0e1, 3.3e4, 2.0e6", "fastest_over_slowest": "4.9, 3.6, 2.5, 2"}, "descending by a hop": {"prefactor": "2.0e12, 2.0e12, 2.0e12, 2.0e12 (from vibrations of 2.2, 4.4 and 5.1 THz at the site, and 4.9 and 5.0 THz across the saddle)", "PBEsol": "6.0e-18, 5.2e-12, 3.0e-5, 1.7e-1", "r²SCAN+rVV10": "2.2e-19, 3.7e-13, 4.6e-6, 3.9e-2", "RPBE": "5.2e-18, 4.6e-12, 2.8e-5, 1.6e-1", "fastest_over_slowest": "27, 14, 6.6, 4.3"}, "descending by exchange": {"prefactor": "3.2e12, 3.2e12, 3.2e12, 3.2e12 (assumed to be that for hopping along the step's foot, so these rates may be tenfold off or more)", "PBEsol": "4.0e7, 3.9e8, 5.1e9, 2.1e10", "r²SCAN+rVV10": "3.6e6, 5.6e7, 1.3e9, 7.4e9", "RPBE": "1.3e7, 1.6e8, 2.7e9, 1.3e10", "fastest_over_slowest": "11, 6.9, 4, 2.9"}}, "sites_and_saddles_in_PBEsol": {"terrace site": {"nearest_neighbours_A": "1 Pd at 2.28, 1 Pd at 2.29, 1 Pd at 2.52, 1 Pd at 2.54", "distance_beyond_the_edge's_row_A": -3.41, "height_over_the_edge's_row_A": 1.55, "most_displaced_atom_of_the_slab": "Pd, by 0.45 Å", "adatom's_Bader_charge_e": 1.22, "adatom's_Hirshfeld_moment_muB": 0.0, "change_in_the_work_function_eV": -0.66, "atoms_around_the_adatom_A": "Ta 0.00 0.00 0.00; Pd 0.90 -1.73 -1.19; Pd -0.85 1.15 -1.79; Pd -1.91 -1.29 -1.00; Pd 1.92 0.85 -1.43; Pd -0.66 -1.08 -3.48; Pd -0.68 -3.80 -0.80; Pd 0.66 3.27 -2.11; Pd 3.52 -1.44 -1.19; Pd -3.50 0.97 -1.66"}, "saddle on the terrace": {"energy_over_the_terrace_site_eV": 0.121, "nearest_neighbours_A": "1 Pd at 2.28, 1 Pd at 2.29, 1 Pd at 2.34", "distance_beyond_the_edge's_row_A": -3.7, "height_over_the_edge's_row_A": 1.58, "most_displaced_atom_of_the_slab": "Pd, by 0.36 Å", "adatom's_Bader_charge_e": 1.2, "adatom's_Hirshfeld_moment_muB": 0.0, "change_in_the_work_function_eV": -0.67, "adatom's_rough_share_of_the_motion_along_the_path": 0.42, "atoms_around_the_adatom_A": "Ta 0.00 0.00 0.00; Pd -0.22 -1.98 -1.11; Pd 1.39 0.76 -1.66; Pd -1.62 0.68 -1.54; Pd 2.51 -1.64 -1.09; Pd -2.92 -1.70 -1.15; Pd -0.15 2.93 -2.06; Pd 1.19 -1.38 -3.47; Pd -1.52 -1.38 -3.49; Pd -0.15 0.94 -3.96"}, "saddle of the descent by a hop": {"energy_over_the_terrace_site_eV": 1.747, "nearest_neighbours_A": "2 Pd at 2.23", "distance_beyond_the_edge's_row_A": 0.84, "height_over_the_edge's_row_A": 1.31, "most_displaced_atom_of_the_slab": "Pd, by 0.26 Å", "adatom's_Bader_charge_e": 0.97, "adatom's_Hirshfeld_moment_muB": 0.0, "change_in_the_work_function_eV": -0.71, "adatom's_rough_share_of_the_motion_along_the_path": 0.84, "atoms_around_the_adatom_A": "Ta 0.00 0.00 0.00; Pd -1.62 0.53 -1.43; Pd 1.62 0.53 -1.43; Pd 0.00 2.73 -1.70; Pd 0.00 0.74 -3.63; Pd 1.37 -1.58 -3.08; Pd -1.37 -1.58 -3.08"}, "saddle of the descent by exchange": {"energy_over_the_terrace_site_eV": 0.29, "nearest_neighbours_A": "2 Pd at 2.28, 1 Pd at 2.38", "distance_beyond_the_edge's_row_A": -1.85, "height_over_the_edge's_row_A": 1.6, "most_displaced_atom_of_the_slab": "Pd, by 0.23 Å", "adatom's_Bader_charge_e": 1.17, "adatom's_Hirshfeld_moment_muB": 0.0, "change_in_the_work_function_eV": -0.72, "adatom's_rough_share_of_the_motion_along_the_path": 0.56, "atoms_around_the_adatom_A": "Ta 0.00 0.00 0.00; Pd -1.59 0.18 -1.62; Pd 1.59 0.17 -1.62; Pd 0.00 -2.16 -1.00; Pd 0.00 2.38 -1.87; Pd -2.78 -2.18 -1.15; Pd 2.78 -2.18 -1.16; Pd 0.00 0.42 -3.87; Pd -1.36 -1.93 -3.44; Pd 1.36 -1.93 -3.44"}, "site at the step's foot": {"energy_over_the_terrace_site_eV": -1.662, "nearest_neighbours_A": "2 Pd at 2.40, 2 Pd at 2.48, 1 Pd at 2.52", "distance_beyond_the_edge's_row_A": 2.19, "height_over_the_edge's_row_A": -0.27, "most_displaced_atom_of_the_slab": "Pd, by 0.20 Å", "adatom's_Bader_charge_e": 1.35, "adatom's_Hirshfeld_moment_muB": 0.0, "change_in_the_work_function_eV": -0.32, "atoms_around_the_adatom_A": "Ta 0.00 0.00 0.00; Pd 1.47 0.06 -1.89; Pd -1.47 0.06 -1.89; Pd 1.39 2.05 -0.03; Pd -1.39 2.05 -0.03; Pd 0.00 -2.20 -1.23; Pd 0.00 2.41 -2.40; Pd 2.76 -2.27 -1.40; Pd -2.76 -2.27 -1.40"}, "saddle along the step's foot": {"energy_over_the_terrace_site_eV": -0.792, "nearest_neighbours_A": "1 Pd at 2.30, 2 Pd at 2.45, 1 Pd at 2.49", "distance_beyond_the_edge's_row_A": 2.82, "height_over_the_edge's_row_A": -0.43, "most_displaced_atom_of_the_slab": "Pd, by 0.38 Å", "adatom's_Bader_charge_e": 1.31, "adatom's_Hirshfeld_moment_muB": 0.0, "change_in_the_work_function_eV": -0.32, "adatom's_rough_share_of_the_motion_along_the_path": 0.62, "atoms_around_the_adatom_A": "Ta 0.00 0.00 0.00; Pd 0.00 0.80 -2.15; Pd -1.39 -1.59 -1.23; Pd 1.39 -1.59 -1.23; Pd 0.00 2.49 -0.02; Pd -2.73 0.70 -1.75; Pd 2.73 0.70 -1.75; Pd -2.74 2.77 -0.08; Pd 2.74 2.77 -0.08; Pd 0.00 -1.28 -3.78; Pd 0.00 -3.95 -0.92; Pd -1.38 3.08 -2.38; Pd 1.39 3.08 -2.38"}, "rearranged structure": {"energy_over_the_terrace_site_eV": -2.695, "nearest_neighbours_A": "1 Pd at 2.39, 1 Pd at 2.56, 1 Pd at 2.58, 1 Pd at 2.59, 2 Pd at 2.60, 1 Pd at 2.65, 1 Pd at 2.74, 1 Pd at 2.76", "distance_beyond_the_edge's_row_A": -2.17, "height_over_the_edge's_row_A": -0.11, "most_displaced_atom_of_the_slab": "Pd, by 2.14 Å, with its neighbours 1 Ta at 2.39 Å", "adatom's_Bader_charge_e": 1.6, "adatom's_Hirshfeld_moment_muB": 0.0, "change_in_the_work_function_eV": -0.34, "atoms_around_the_adatom_A": "Ta 0.00 0.00 0.00; Pd -0.57 1.41 1.84; Pd 1.30 0.46 -2.15; Pd 1.32 -2.13 0.61; Pd -1.42 0.46 -2.12; Pd -0.07 -1.94 -1.73; Pd -1.43 -2.09 0.62; Pd 2.63 0.19 0.23; Pd 1.23 2.44 -0.17; Pd -2.73 0.24 0.28; Pd -1.50 2.55 -0.31; Pd 2.67 -1.89 -1.70; Pd -2.80 -1.87 -1.70; Pd -0.07 2.79 -2.62"}}, "clean_surface": {"work_function_eV": {"PBEsol": 5.22, "r²SCAN+rVV10": 5.1, "RPBE": 4.89}, "largest_Hirshfeld_moment_of_an_atom_muB": {"PBEsol": 0.0, "r²SCAN+rVV10": 0.48, "RPBE": 0.37}}, "free_atom": {"moment_muB": {"PBEsol": 3.0, "r²SCAN+rVV10": 3.0, "RPBE": 3.0}}, "notes_on_the_results": {"doubts": ["The search met a structure in which the atom has gone beneath the surface, or displaced or reacted with its atoms, and which is 1.03 eV lower in PBEsol. So any barriers are those of a metastable adatom, and the barrier to that structure, which wasn't calculated, may be lower.", "For the terrace site, the program warned in r²SCAN+rVV10 that it couldn't confirm the electronic state as the lowest.", "The clean slab is magnetic in r²SCAN+rVV10 (up to 0.48 μB on an atom) and RPBE (up to 0.37 μB on an atom), but not in PBEsol. That magnetism may be an error of the functional, which its values then carry."]}, "run_times": ["r²SCAN+rVV10 relaxation of a bulk metal in the DFT code (1 atoms): 9 s on 8 vCPUs (AMD EPYC).", "r²SCAN+rVV10 relaxation of a clean slab (80 atoms): 2,208 s on 16 vCPUs (AMD EPYC).", "PBEsol relaxation of a bulk metal in the DFT code (1 atoms): 7 s on 8 vCPUs (AMD EPYC).", "PBEsol relaxation of a clean slab, 2 runs (80 atoms): 190 to 697 s each on 16 vCPUs (Intel Xeon).", "search for sites and paths on the learned potential PET-MAD-S v1.6.0 (81 atoms): 748 s on 8 vCPUs (AMD EPYC).", "PBEsol single points that steer the search in the DFT code, 7 runs (81 atoms): 9 to 22 s each on one H100.", "search for sites and paths on the learned potential PET-MAD-S v1.6.0, corrected to the DFT points so far, 5 runs (81 atoms): 200 to 709 s each on 8 vCPUs (AMD EPYC, Intel Xeon).", "PBEsol points that settle a minimum, and its search for lower states, in the DFT code, 5 runs (81 atoms): 36 to 78 s each on one H100.", "PBEsol points that settle a saddle, and its search for lower states, in the DFT code, 5 runs (81 atoms): 39 to 46 s each on one H100.", "PBEsol single point of a clean slab, with the search for lower states, in the DFT code (80 atoms): 1,566 s on 16 vCPUs (Intel Xeon).", "PBEsol states of a free atom in the DFT code (1 atoms): 16 s on 8 vCPUs (AMD EPYC).", "PBEsol single points for the adatom's vibrations in the DFT code, 4 runs (81 atoms): 20 to 26 s each on one H100.", "r²SCAN+rVV10 single point of a clean slab, with the search for lower states, in the DFT code (80 atoms): 817 s on 16 vCPUs (Intel Xeon 6975P-C).", "r²SCAN+rVV10 states of a free atom in the DFT code (1 atoms): 49 s on 8 vCPUs (AMD EPYC).", "r²SCAN+rVV10 points that settle a minimum, and its search for lower states, in the DFT code, 2 runs (81 atoms): 50 to 69 s each on one H100.", "r²SCAN+rVV10 points that settle a saddle, and its search for lower states, in the DFT code, 5 runs (81 atoms): 55 to 62 s each on one H100.", "RPBE relaxation of a bulk metal in the DFT code (1 atoms): 12 s on 8 vCPUs (AMD EPYC).", "RPBE relaxation of a clean slab, 2 runs (80 atoms): 157 to 721 s each on 16 vCPUs (AMD EPYC 9755).", "RPBE single point of a clean slab, with the search for lower states, in the DFT code (80 atoms): 716 s on 16 vCPUs (AMD EPYC 9755).", "RPBE states of a free atom in the DFT code (1 atoms): 17 s on 8 vCPUs (AMD EPYC).", "RPBE points that settle a minimum, and its search for lower states, in the DFT code, 2 runs (81 atoms): 45 to 52 s each on one H100.", "RPBE points that settle a saddle, and its search for lower states, in the DFT code, 5 runs (81 atoms): 53 to 61 s each on one H100."]}